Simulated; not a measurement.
{"formula": "Sc3RuC4", "space_group": "C2/m", "property": "Seebeck coefficient against doping and temperature", "of": {"carriers": "electrons"}, "method": {"name": "Boltzmann equation at a constant relaxation time, on r²SCAN's bands with spin–orbit coupling", "program": "The DFT code and BoltzTraP2 26.3.1", "known_error": "In our tests on six undoped semimetals at 300 K, it had the wrong sign in four, and missed the measured coefficients by 9 to 177 μV/K. In later tests with the DFT code on ScAs and WSi₂, whose bands overlap by over 1 eV, it had the right signs, and missed their small coefficients by up to 7 μV/K. Our only test on a doped crystal whose bands overlap by over 0.1 eV in r²SCAN was Cu₃SbSe₄, which is really a semiconductor, and there it missed measured coefficients by up to 340 μV/K."}, "notes": ["Each mass is that of one parabolic band with as many electrons and the same conductivity or Seebeck coefficient. Those are of the electrons alone, and count the undoped crystal's own among them.", "The values without an axis are for grains of all orientations side by side. In so low a symmetry the axes are the conductivity's principal ones, which are found anew at each doping and temperature.", "While one sign of carrier conducts, the coefficient depends on how the relaxation time changes with energy, and not on its length. The second set of values has scattering in proportion to the density of states, which in doped crystals missed measurements by more, nearly always falling short, and sometimes had the wrong sign. Among undoped semimetals it had the measured sign in CoSi, NbP, NbAs, TaAs and ScAs, but on r²SCAN's bands not in Fe₂VAl.", "Doping only moves the Fermi level in the static crystal's bands, which is crude at 10²¹ per cm³. Phonon drag and polarons are left out, and whether the crystal can be so doped or so heated isn't calculated."], "caution": "Some of these results are doubtful; see the notes after them.", "structure": {"cell": {"a": 12.803, "b": 4.471, "c": 6.678, "beta": 105.13}, "sites": [["Sc", "2a", 0, 0, 0], ["Sc", "2c", 0, 0, 0.5], ["Sc", "4i", 0.3094, 0, 0.4044], ["Sc", "4i", 0.3113, 0, 0.9061], ["Ru", "4i", 0.4997, 0, 0.2641], ["C", "8j", 0.1285, 0.1596, 0.315], ["C", "8j", 0.1294, 0.1592, 0.8138]], "relaxed_in": "r²SCAN", "starting_structure": "a measured one from the Crystallography Open Database"}, "values": {"seebeck_coefficient_microvolt_per_K": null}, "ground_state": {"method": "r²SCAN", "program": "dft", "energy_above_hull_meV_per_atom": 0, "magnetic_order": "none"}, "notes_on_the_results": {"notes": ["The interpolation puts a band edge 51 meV beyond every calculated level, which is more than our check allows. So the figures are only a guide, and aren't counted as this crystal's values.", "The undoped crystal's own electrons and holes change the coefficient by 10 μV/K or more up to 10²¹ per cm³ at 300 K, up to 10²¹ at 600 K and up to 10²¹ at 900 K, and the second set's often at heavier doping and lower temperature too. Those values, of which some even have their sign reversed, hang on the overlap, and on giving electrons and holes the same relaxation time. r²SCAN can close a real gap.", "The bands have an overlap of 0.86 eV, against an overlap of 0.89 eV without spin–orbit coupling. A narrow gap or an overlap can change much with the method, and these results with it.", "Within 0.3 eV of their bottom, the conduction bands have minima at the zone-boundary point k = (1, 0, −0.5) (one valley). Here k is in the reciprocal axes of the conventional cell. Valleys with a barrier of under 15 meV between them count as one.", "BoltzTraP2 interpolated the bands from 600 k-points that symmetry leaves distinct, and misses further points in and around the overlap by about 9 meV.", "If the real crystal has a gap, even HSE06 may leave it too narrow or closed, since the structure was relaxed without one, which can move the bonds that set it.", "The undoped values hang on the overlap, and the coefficient above all on the assumption that electrons and holes have the same relaxation time.", "The highest power factor is sought among the dopings of 10¹⁷ to 10²¹ per cm³ that give the coefficient the carriers' own sign, and leave the Fermi level within 0.5 eV of the overlap. At 300 K it is still rising at one of those limits. At 600 and 900 K there is no such doping. At 300 K its coefficient is under 100 μV/K in size, so the carriers' own conduction of heat would leave a poor thermoelectric."]}, "run_times": {"this_property": ["r²SCAN+SOC single point with band energies, 4 runs (16 atoms, 288 k-points): from 40 s (bands at 64 k-points) to 92 s (bands at 270 k-points) on 16 vCPUs (AMD EPYC), summing to 3.9 min.", "BoltzTraP2, band interpolation and Boltzmann transport (16 atoms, 14 bands, 600 irreducible k-points): 8 s on 4 vCPUs (AMD EPYC).", "BoltzTraP2, band interpolation and search for valleys (16 atoms, 14 bands, 600 irreducible k-points): 5 s on 4 vCPUs (AMD EPYC).", "Together these used 64 vCPU-minutes."]}}